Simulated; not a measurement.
{"formula": "K2NaBiBr6", "space_group": "P2_1/c", "property": "electric field gradients and quadrupole couplings", "method": {"name": "r²SCAN+rVV10", "program": "dft", "known_error": "In our tests on 74 crystals, 83 quadrupole couplings of various elements lay typically 10% from the measured ones, and within 25% four times in five, though small ones can be far off."}, "notes": ["The gradients are for atoms at rest. Vzz is the tensor's principal value of largest size. A coupling is the size of eQVzz/h, for the isotope's tabulated quadrupole moment Q (Stone, IAEA, INDC(NDS)-0833, 2021, and for Bi arXiv:2503.19488). A site's number counts its element's sites in the structure's order. The gradients are calculated with harder PAW data than usual, which can change the gradients at elements other than Bi by about a tenth.", "Spin–orbit coupling is left out, which can move the gradients at and beside Bi. In our tests it moved some heavy elements' by next to nothing, and Bi's in Bi₂Se₃ by over half.", "The remaining notes are on the crystal's structure and ground state.", "Without spin–orbit coupling, the gap in r²SCAN+rVV10 of a compound of Pb, Bi or Po can be far wider than the real one, as it is in PbTe and Bi₂Te₃.", "With spin–orbit coupling a gap in r²SCAN+rVV10 is usually too narrow, so it needn't be nearer the real one than the gap without."], "values": {"sites": {"K": {"Vzz_1e21_V_per_m2": -0.73, "asymmetry": 0.56, "isotope": "39K", "quadrupole_coupling_size_MHz": 1.06, "highest_NQR_line_MHz": 0.559}, "Na": {"Vzz_1e21_V_per_m2": 0.194, "asymmetry": 0.66, "isotope": "23Na", "quadrupole_coupling_size_MHz": 0.488, "highest_NQR_line_MHz": 0.261}, "Bi": {"Vzz_1e21_V_per_m2": 2.95, "asymmetry": 0.69, "Vzz_axis": "at 89° to its shortest bond (to Br)", "isotope": "209Bi", "quadrupole_coupling_size_MHz": 30.1, "highest_NQR_line_MHz": 4.83}, "Br1": {"Vzz_1e21_V_per_m2": 21.0, "asymmetry": 0.03, "isotope": "79Br", "quadrupole_coupling_size_MHz": 157, "highest_NQR_line_MHz": 78.3}, "Br2": {"Vzz_1e21_V_per_m2": 22.4, "asymmetry": 0.1, "isotope": "79Br", "quadrupole_coupling_size_MHz": 167, "highest_NQR_line_MHz": 83.6}, "Br3": {"Vzz_1e21_V_per_m2": 21.4, "asymmetry": 0.2, "isotope": "79Br", "quadrupole_coupling_size_MHz": 160, "highest_NQR_line_MHz": 80.5}}}, "structure": {"cell": {"a": 7.415, "b": 8.083, "c": 13.059, "beta": 123.66}, "sites": [["K", "4e", 0.2111, 0.094, 0.7483], ["Na", "2a", 0, 0, 0], ["Bi", "2d", 0.5, 0, 0.5], ["Br", "4e", 0.1252, 0.185, 0.4431], ["Br", "4e", 0.267, 0.6943, 0.4428], ["Br", "4e", 0.3714, 0.0309, 0.2504]], "relaxed_in": "r²SCAN+rVV10", "starting_structure": "a calculated one from the Alexandria database"}, "ground_state": {"method": "r²SCAN+rVV10", "program": "dft", "energy_above_hull_meV_per_atom": 12, "magnetic_order": "none"}, "notes_on_the_results": {"notes": ["By Löwdin's projections, Bi's p orbital along the axis of Vzz holds 0.66 electrons, and the two across it 0.67 each on average. These counts move charge from anions to cations, so they compare only between sites with like neighbours, and to about 0.03 electron. In our tests an imbalance of under 0.2 electron followed the gradient poorly.", "The remaining notes are on the crystal's structure and ground state.", "An estimate puts this formula's other structure higher. It rests on a stored DFT result in the DFT code's r²SCAN, shifted by a fit to the scale of the DFT code's r²SCAN+rVV10. Only the shift depends on a structure that a learned potential relaxed."]}, "run_times": {"this_property": ["r²SCAN+rVV10 single point with electric field gradients (20 atoms, 75 k-points, 800 eV cutoff): 89 s on 16 vCPUs (Intel Xeon).", "r²SCAN+rVV10 single point (20 atoms, 75 k-points): 28 s on 16 vCPUs (Intel Xeon).", "Together these used 31 vCPU-minutes."]}}